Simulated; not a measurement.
{"formula": "Cs2KGdAt6", "space_group": "Fm-3m", "property": "band gap", "method": {"name": "HSE06, without phonons or spin–orbit coupling, but for the values that name the coupling", "program": "dft", "known_error": "We have no test against measurement on compounds of At, and in our tests on ten ionic halides to which it gave 4 to 6 eV, HSE06 was 1.1 to 2.6 eV narrower than the measured band gap."}, "notes": ["That is with the moments along c, and is only an estimate, since a magnet's band edges may be other states in the two methods.", "The remaining notes are on the crystal's structure and ground state.", "Nearly all the compounds of At from which the hull is built are copies of like elements' compounds, so a missing competing phase is likelier than usual.", "Spin–orbit coupling, left out unless a result names it, is strong in At. In our r²SCAN tests it raised four astatides' formation energies by 0.2 eV per At atom, lowered KAtF₄'s by as much, and narrowed the astatides' gaps by up to 0.9 eV.", "r²SCAN+rVV10 can choose the wrong magnetic order, or give one to a crystal that really has none."], "caution": "The crystal's structure or ground state is in some doubt; see the notes after the results.", "values": {"band_gap_eV": 3.63, "gap_type": "direct", "valence_top_at": "Γ", "conduction_bottom_at": "Γ", "least_direct_gap_eV": 3.63, "band_gap_with_spin_orbit_eV": 2.97}, "structure": {"cell": {"a": 12.874}, "sites": [["Cs", "8c", 0.25, 0.25, 0.25], ["K", "4a", 0, 0, 0], ["Gd", "4b", 0.5, 0.5, 0.5], ["At", "24e", 0.259, 0, 0]], "relaxed_in": "r²SCAN+rVV10", "starting_structure": "a guess, made by putting other elements into another crystal's structure, with its cell estimated from like compounds, by learned potentials and a fit to DFT's volumes"}, "ground_state": {"method": "r²SCAN+rVV10", "program": "dft", "energy_above_hull_meV_per_atom": 59, "band_gap_eV": 2.39, "band_gap_with_spin_orbit_eV": 1.73, "magnetic_order": "ferromagnetic", "kind_of_order_is_decided_in_this_method": false}, "notes_on_the_results": {"notes": ["Both edges belong to the majority spin.", "The gap with spin–orbit coupling is HSE06's, less the 0.66 eV that the coupling takes from the gap in r²SCAN+rVV10 on this structure.", "The remaining notes are on the crystal's structure and ground state.", "The magnetic order is undecided, since the lowest states are too close to rank with confidence. The spins lie 9.1 Å or more apart and hardly couple, so they would be paramagnetic at all but the lowest temperatures."]}, "run_times": {"this_property": ["HSE06 single point with band energies (10 atoms, 16 k-points, bands at 2 k-points, spin-polarised): 93 s on 16 vCPUs (Intel Xeon)."]}}